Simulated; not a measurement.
{"formula": "Ba3CaRu2O9", "space_group": "P-3m1", "property": "refractive index and optical absorption", "method": {"name": "r²SCAN by independent particles, moved to HSE06's gap, without excitons, local fields, phonons or spin–orbit coupling", "program": "dft", "known_error": "We have no test on magnets, and in our tests on 54 other crystals with direct gaps over 1.2 eV, it missed the refractive index measured below the gap by 3% on average."}, "notes": ["In a magnet one shift for all transitions is crude, and those within an ion's own shell, which colour many such crystals, are missing.", "The onsets share the error of HSE06's gap. In our one test on a magnet of a 4d or 5d metal HSE06's gap was about 2 eV wider than the measured one, and in 44 magnetic insulators of 3d metals it missed by 0.7 eV on average.", "The remaining notes are on the crystal's structure and ground state.", "r²SCAN can choose the wrong magnetic order, or give one to a crystal that really has none."], "caution": "The crystal's structure or ground state is in some doubt; see the notes after the results.", "structure": {"cell": {"a": 5.813, "c": 7.162}, "sites": [["Ba", "1a", 0, 0, 0], ["Ba", "2d", "1/3", "2/3", 0.3287], ["Ca", "1b", 0, 0, 0.5], ["Ru", "2d", "1/3", "2/3", 0.8381], ["O", "3e", 0.5, 0, 0], ["O", "6i", 0.1793, 0.8207, 0.687]], "relaxed_in": "r²SCAN", "starting_structure": "a calculated one from the Materials Project"}, "values": {"refractive_index_at_long_wavelengths": 2.4, "electronic_permittivity": 5.76, "refractive_index_at_589_nm": 2.62, "refractive_index_at_589_nm_by_polarisation": {"across c": 2.61, "along c": 2.64}, "birefringence_at_long_wavelengths": 0.003, "birefringence_at_589_nm": 0.022, "abbe_number": null, "onset_of_direct_absorption_at_1_per_μm_eV": 2.91, "onset_above_band_gap_eV": 0.34, "onset_of_direct_absorption_at_10_per_μm_eV": 3.01, "direct_absorption_at_589_nm_per_μm": 0, "efficiency_of_an_ideal_solar_cell_0.5_μm_thick_by_direct_absorption_percent": 5.9}, "ground_state": {"method": "r²SCAN", "program": "dft", "energy_above_hull_meV_per_atom": 0, "magnetic_order": "antiferromagnetic"}, "notes_on_the_results": {"notes": ["Every transition is moved up by 1.31 eV, which makes the least direct gap 2.63 eV, as in HSE06. The band gap in HSE06 is 2.57 eV, and without phonons nothing is absorbed between the two.", "The transition across r²SCAN's least direct gap, at M, is forbidden or nearly so: its Kane energy 2|p|²/m is under 0.01 eV. No transition at that point up to 3.0 eV higher has a mean Kane energy of 1 eV.", "The polarisations' onsets lie close together: their spread, from where one reaches 1 per μm to where all do, is 0.04 eV.", "Up to 10 eV, the mean ε₂, smoothed, has 5 peaks, of which the lowest in energy and the most prominent are 11 at 3.1 eV, 6.4 at 4.5 eV, 5.4 at 6.0 eV and 7.5 at 7.6 eV.", "The mean index rises by 0.2815 from 656 to 486 nm, for an Abbe number of 5.8, which doesn't count, since the crystal absorbs at or near those wavelengths.", "Sunlight (AM1.5G) offers 5.4 mA/cm² above the band gap of 2.57 eV, of which a film 500 nm thick on a mirror, with no reflection at its front, absorbs 2.8. With only the radiative loss of a perfect absorber with that gap, a film's efficiency would be 5.9%.", "The remaining notes are on the crystal's structure and ground state.", "Without a U, the gap in r²SCAN of a compound with moments on an open d shell can be several times too narrow.", "The ground state leaves out spin–orbit coupling, which is strong on Ru, and can change or remove the moments, and with them the order and any gap."]}, "run_times": {"this_property": ["HSE06 single point with band energies (15 atoms, 36 k-points, bands at 1 k-point, spin-polarised): 52 s on 16 vCPUs (AMD EPYC).", "r²SCAN single point with independent-particle optics, 2 runs (15 atoms, 243 k-points, spin-polarised): 40 s (1 k-point for the optics, 50 empty bands) and 6.6 min (76 empty bands) on 16 vCPUs.", "Together these used 2.2 vCPU-hours."]}}